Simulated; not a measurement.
{"formula": "Sr8MgAl2", "space_group": "Immm", "property": "electric field gradients and quadrupole couplings", "method": {"name": "r²SCAN", "program": "dft", "known_error": "In our tests on 74 crystals, none a known magnet or with a U, 83 quadrupole couplings lay typically 10% from the measured ones, but small ones can be far off, and in four salts with nearly degenerate d orbitals Fe's Mössbauer splittings were mostly 1.6 to 3 times too large."}, "notes": ["The gradients are for atoms at rest. Vzz is the tensor's principal value of largest size. A coupling is the size of eQVzz/h, for the isotope's tabulated quadrupole moment Q (Stone, IAEA, INDC(NDS)-0833, 2021). A site's number counts its element's sites in the structure's order.", "The gradients are those of the magnetic state, whose order, uneven filling of the orbitals or slight distortion can give a site a gradient or an asymmetry that the structure's symmetry forbids. Where it makes a site's atoms differ, the largest is given. An NQR line leaves out the hyperfine field of that order, which would split it."], "caution": "Some of these results are doubtful; see the notes after them.", "structure": {"cell": {"a": 5.69, "b": 9.721, "c": 16.257}, "sites": [["Sr", "4g", 0, 0.3243, 0], ["Sr", "4i", 0, 0, 0.1399], ["Sr", "8l", 0, 0.2087, 0.3387], ["Mg", "2b", 0, 0.5, 0.5], ["Al", "4j", 0.5, 0, 0.3033]], "relaxed_in": "r²SCAN", "starting_structure": "a calculated one from the Alexandria database"}, "values": {"sites": {"Sr1": {"Vzz_1e21_V_per_m2": -4.22, "asymmetry": 0.23, "isotope": "87Sr", "quadrupole_coupling_size_MHz": 31.1, "highest_NQR_line_MHz": 5.16}, "Sr2": {"Vzz_1e21_V_per_m2": 5.66, "asymmetry": 0.08, "isotope": "87Sr", "quadrupole_coupling_size_MHz": 41.7, "highest_NQR_line_MHz": 6.95}, "Sr3": {"Vzz_1e21_V_per_m2": 3.09, "asymmetry": 0.24, "isotope": "87Sr", "quadrupole_coupling_size_MHz": 22.8, "highest_NQR_line_MHz": 3.79}, "Mg": {"Vzz_1e21_V_per_m2": 1.46, "asymmetry": 0.65, "isotope": "25Mg", "quadrupole_coupling_size_MHz": 7.04, "highest_NQR_line_MHz": 1.97}, "Al": {"Vzz_1e21_V_per_m2": -1.4, "asymmetry": 0.29, "Vzz_axis": "along a", "isotope": "27Al", "quadrupole_coupling_size_MHz": 4.95, "highest_NQR_line_MHz": 1.46}}}, "ground_state": {"method": "r²SCAN", "program": "dft", "energy_above_hull_meV_per_atom": null, "magnetic_order": "antiferromagnetic"}, "notes_on_the_results": {"notes": ["By Löwdin's projections, Al's p orbital along the axis of Vzz holds 0.93 electrons, and the two across it 0.84 each on average. These counts move charge from anions to cations, so they compare only between sites with like neighbours, and to about 0.03 electron. In our tests an imbalance of under 0.2 electron followed the gradient poorly.", "At Sr1, Sr2, Sr3 and Mg, a coarser mesh of k-points may change the gradient by up to a quarter, or by 0.04 × 10²¹ V/m² where it is small.", "The remaining notes are on the crystal's structure and ground state.", "Each spin is spread over several atoms or lies between them. The spin density's absolute value adds up to 1.96 μB per formula unit, and the moments within atomic spheres, without their signs, to 0.47. The state that counts as parallel spins has a net moment of 0.74 μB per formula unit, though part of that state's own spin density is opposed, so that its absolute value adds up to 1.33. DFT often gives a metal weak moments that the real one lacks, so this one's may not be real."]}, "run_times": {"this_property": ["r²SCAN single point with electric field gradients (22 atoms, 210 k-points, spin-polarised): 6.3 min on 16 vCPUs (Intel Xeon).", "r²SCAN single point with electric field gradients (22 atoms, 135 k-points, spin-polarised): 28 min on 4 vCPUs (Intel Xeon).", "r²SCAN single point (22 atoms, 120 k-points, spin-polarised): 23 min on 4 vCPUs (Intel Xeon).", "Together these used 5.0 vCPU-hours."]}}